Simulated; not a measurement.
{"formula": "Ta3Au2", "space_group": "I4/mmm", "property": "plasma frequency and Fermi velocity", "method": {"name": "r²SCAN", "program": "The DFT code and BoltzTraP2 26.3.1", "known_error": "In our tests on 28 metals, its plasma frequencies missed the measured ones by 13% in the median and were mostly too high, most of all in the magnets Fe and FeSn, at 1.7 and 2.6 times the measured."}, "notes": ["BoltzTraP2 interpolated the bands from 525 irreducible k-points. The sums over the Fermi surface are at 300 K, without spin–orbit coupling. The plasma frequency is Drude's, unscreened. All electrons are taken to have one mean free path λ, which isn't calculated. Correlations that make electrons heavier are left out."], "values": {"plasma_frequency_eV": 4.13, "rms_fermi_velocity_1e5_m_per_s": 4.23, "resistivity_times_mean_free_path_1e-16_ohm_m2": 13.0, "lowest_plasma_frequency_eV": 3.14, "highest_plasma_frequency_eV": 4.55, "resistivity_times_mean_free_path_along_best_axis_1e-16_ohm_m2": 10.9, "resistivity_times_mean_free_path_along_worst_axis_1e-16_ohm_m2": 21.2}, "structure": {"cell": {"a": 3.38, "c": 15.369}, "sites": [["Ta", "2a", 0, 0, 0], ["Ta", "4e", 0, 0, 0.3983], ["Au", "4e", 0, 0, 0.1992]], "relaxed_in": "r²SCAN", "starting_structure": "a calculated one from the Open Quantum Materials Database"}, "ground_state": {"method": "r²SCAN", "program": "dft", "energy_above_hull_meV_per_atom": 0, "magnetic_order": "none"}, "notes_on_the_results": {"notes": ["The plasma frequency is 4.55 eV in the ab plane and 3.14 along c, with a root mean square of 4.13.", "The resistivity times λ is 10.9 × 10⁻¹⁶ Ω m² in the ab plane and 21.2 along c, with a harmonic mean of 13.0."]}, "run_times": {"this_property": ["r²SCAN single point with band energies, 4 runs (5 atoms, 512 k-points): from 7 s (bands at 87 k-points) to 12 s (bands at 320 k-points) on 4 vCPUs (AMD EPYC), summing to 39 s.", "r²SCAN single point with band energies (5 atoms, 512 k-points, bands at 525 k-points): 12 s on 16 vCPUs (AMD EPYC).", "BoltzTraP2, band interpolation and Boltzmann transport, 3 runs (5 atoms, 4 bands): from 4 s (87 irreducible k-points) to 6 s (525 irreducible k-points) on 4 vCPUs (AMD EPYC), summing to 14 s.", "Together these used 6.7 vCPU-minutes."]}}